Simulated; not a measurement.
{"formula": "C9H6OS", "space_group": "Pc", "property": "Bader charges", "method": {"name": "r²SCAN+rVV10, with Bader's analysis of the density", "program": "our DFT code", "known_error": "In our tests on over 100 crystals, our DFT code's and VASP's mean charges of an element differed by 0.01 e in the median, and by about 0.3 e at most, in perchlorates, where our DFT code's match a calculation with all the electrons."}, "notes": ["Sites are numbered by element in the order of the structure's list, and are given only where an element's atoms differ by 0.05 e or more.", "A Bader charge is not an oxidation state: in a salt it's usually smaller, and in an alloy it also counts how the atoms share the space.", "Our own script averages the atoms' charges, and gives any maximum of the density on a bond between two like atoms of a non-metal or metalloid to those atoms.", "The remaining notes are on the crystal's structure and ground state.", "In a crystal of molecules, the gap in r²SCAN+rVV10 was typically 35 to 45% narrower than by G₀W₀ in our tests."], "structure": {"cell": {"a": 3.736, "b": 8.411, "c": 11.207, "beta": 94.91}, "sites": [["C", "2a", 0, 0.0178, 0], ["C", "2a", 0.1516, 0.0261, 0.1221], ["C", "2a", 0.2244, 0.301, 0.5269], ["C", "2a", 0.2637, 0.4576, 0.4891], ["C", "2a", 0.3121, 0.0954, 0.6858], ["C", "2a", 0.3527, 0.2544, 0.6436], ["C", "2a", 0.4318, 0.4317, 0.0662], ["C", "2a", 0.5218, 0.3695, 0.7203], ["C", "2a", 0.5596, 0.4757, 0.1823], ["H", "2a", 0.1298, 0.1421, 0.1633], ["H", "2a", 0.1628, 0.4923, 0.3993], ["H", "2a", 0.4199, 0.0729, 0.7774], ["H", "2a", 0.4682, 0.3115, 0.0348], ["H", "2a", 0.6234, 0.3322, 0.8095], ["H", "2a", 0.6904, 0.3881, 0.2423], ["O", "2a", 0.8565, 0.1286, 0.9431], ["S", "2a", 0.0204, 0.1678, 0.4238]], "relaxed_in": "r²SCAN+rVV10", "starting_structure": "a measured one from the Crystallography Open Database"}, "values": {"mean_charges_e": {"C": 0.06, "H": 0.08, "O": -1.2, "S": 0.14}, "charges_of_unlike_sites_e": {"C1": 0.9, "C2": -0.03, "C3": -0.21, "C4": 0.0, "C5": -0.03, "C6": 0.03, "C7": -0.02, "C8": -0.04, "C9": -0.03, "H1": 0.08, "H2": 0.06, "H3": 0.11, "H4": 0.1, "H5": 0.09, "H6": 0.05}, "mean_basin_volumes_Å3": {"C": 10.4, "H": 6.4, "O": 18.4, "S": 24.9}}, "ground_state": {"method": "r²SCAN+rVV10", "program": "our DFT code", "energy_above_hull_meV_per_atom": 196, "magnetic_order": "none"}, "notes_on_the_results": {"notes": ["The remaining notes are on the crystal's structure and ground state.", "Its volume ends 6% smaller than in the measured structure from which it began. The calculation leaves out thermal and zero-point expansion."]}, "run_times": {"this_property": ["Our DFT code, r²SCAN+rVV10 single point with Bader charges (34 atoms, 120 k-points): 23 s on 16 vCPUs (AMD EPYC)."]}}